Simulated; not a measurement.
{"material": "amorphous SiO₂/largely crystalline HfO₂ with an oxide layer of 75% Lu and 25% Al", "family": "dipole layers between amorphous silica and largely crystalline hafnia", "design": {"dopant": "Al", "codopant": "Lu", "share": 75}, "added_cations_1e14_per_cm2": {"Al": 1.81, "Lu": 5.44}, "method": "Learned potentials made this structure. NEP89 quenched the two films, and PET-MAD relaxed them, and then, with every mass set to 25 u, melted the middle of the stack at 5000 K, held it at 3200 K for 4.5 ps, cooled it to 1400 K in 9 ps and then to 100 K, and relaxed it. r²SCAN at 500 eV (PAW, Γ point, dipole correction) then relaxed it for up to 12 steps, towards 0.12 eV/Å. Atoms tagged 0 stayed where the potentials put them, and those tagged 2 moved as one body. The undoped stacks' and crystalline oxides' values were calculated beforehand in the DFT code, with the same PAW files. A threshold shift is the vacuum step of a blank, which is the same stack with a layer of HfO₂, less this stack's.", "check_against_measurements": "This method missed its check: for six elements, differences between mean shifts were 0.32 V off, where 0.25 was allowed and predicting no change gives 0.44. That supports a large change's direction, and not its size. The other quantities are unchecked. Measured with Al alone, in other stacks: +40 mV for each 10¹⁴/cm² (Suarez-Segovia et al., IEEE Electron Device Letters), and +0.12 V for 0.56 nm of its oxide (Zheng et al., IEEE Transactions on Electron Devices, 2022). No measured shift was compared for Lu.", "limits": "There is no silicon channel, gate metal or fixed charge, and the layer was put at the interface by hand. The potentials have no explicit long-range electrostatics. PET-MAD's energies favour large dipoles more than r²SCAN's do, so it probably exaggerates differences between layers. The slab's free faces can set its gap. The melt's height is fixed by an assumed volume for each oxide, which the added thickness mostly repeats.", "note": "This is one small glass. Its step scatters from glass to glass by 0.6 to 1.2 V, depending on the layer, so only the mean of many is a prediction. A state's shares are as the DFT code divides it among the atoms, and another division would give other shares.", "zero_of_the_shifts": "The blank only adds HfO₂ to HfO₂, which should shift nothing, yet its vacuum step lies 0.26 ± 0.05 V from that of the stack with no layer, for an unknown cause. So the zero of these shifts is unsure by about that much, and those from the blank were mostly more negative than the measured ones. This layer's mean shift is negative from the blank and positive from the stack with no layer, so the calculation doesn't show which way it moves a threshold.", "threshold_shift_of_all_cells_V": {"mean": -0.116, "standard_error": 0.075, "cells": 128, "mean_from_the_stack_with_no_layer": 0.149}, "r2SCAN": {"vacuum_step_hafnia_less_silica_eV": -2.401, "slab_gap_eV": 3.482, "highest_filled_state_shares": {"O": 0.94, "Si": 0.03, "Hf": 0.0, "Al": 0.0, "Lu": 0.03}, "lowest_empty_state_shares": {"O": 0.42, "Si": 0.0, "Hf": 0.57, "Al": 0.01, "Lu": 0.01}, "threshold_shift_V": 0.495, "largest_force_left_eV_per_angstrom": 0.495, "dopants": {"Al": {"effective_coordination_number": 3.93, "oxygen_bond_angstrom": 1.777, "share_of_its_oxygens_on_Si": 0.25, "share_of_its_oxygens_on_Hf": 0.62}, "Lu": {"effective_coordination_number": 4.8, "oxygen_bond_angstrom": 2.188, "share_of_its_oxygens_on_Si": 0.52, "share_of_its_oxygens_on_Hf": 0.43}}, "Si_O_Si_bridges": 41, "oxygens_on_one_Si": 14, "O_O_bonds": 0}, "structure_from_the_learned_potentials": {"cell_angstrom": [10.5, 10.5, 29.0], "elements": "O O O O O Si O Si O O O O Si O Si O Si O Si O O O O Si O Si Si Si O Si O O O Si O Si Si O Si Si O O Si O O Si O Si O O O O O O O Si Si O O O O Si O O O O O O Si O O Si O Hf O O O O Hf Hf O O Hf O O Hf O O Hf O Hf O O O O O Hf O Hf O O O O O O O Hf O O O Hf Hf Hf O O Hf O Hf Hf O O O Hf Hf Hf O O O O O O Hf Hf Hf O O Hf O O O O O O Hf O Al O Lu O Lu O Lu O O Lu O Al O Lu Lu O O O O", "tags": "00010111010101100110000000010110111000000010110111001100010111111011110112222121121122112121222212112222122121122112121222111122211211121111121211111111111111111111", "positions_angstrom": [[1.98, 3.914, 7.937], [7.871, 2.614, 8.055], [5.545, 5.747, 6.559], [5.661, 8.193, 10.509], [4.013, 0.08, 5.979], [0.208, 0.129, 11.711], [4.903, 3.085, 11.017], [0.411, 5.336, 13.529], [9.98, 6.447, 5.177], [6.006, 5.458, 16.78], [4.756, 4.007, 8.326], [3.33, 1.225, 12.057], [0.583, 4.335, 8.666], [7.414, 9.846, 9.296], [2.313, 8.567, 11.659], [0.914, 9.46, 8.916], [7.845, 2.907, 6.44], [9.569, 5.124, 12.665], [2.026, 10.487, 9.522], [8.814, 4.104, 5.919], [8.344, 1.584, 5.604], [6.611, 7.559, 8.236], [1.002, 4.284, 5.523], [5.262, 9.753, 6.595], [1.362, 9.98, 6.403], [8.335, 0.04, 6.127], [10.143, 5.045, 6.017], [7.259, 5.237, 15.798], [5.351, 8.254, 5.971], [6.007, 6.694, 11.18], [0.134, 1.02, 13.06], [2.798, 0.661, 8.23], [0.558, 6.834, 14.113], [7.878, 0.156, 10.653], [0.902, 9.196, 12.053], [9.176, 7.733, 5.815], [5.084, 4.227, 6.757], [10.095, 8.07, 7.112], [2.203, 3.553, 6.349], [0.196, 9.522, 7.468], [6.27, 3.27, 6.189], [4.989, 9.603, 8.182], [4.342, 2.389, 12.431], [9.394, 0.018, 7.382], [8.272, 1.709, 10.364], [4.647, 4.281, 9.933], [2.123, 1.965, 6.044], [1.949, 5.504, 11.023], [5.516, 1.485, 13.199], [5.636, 5.533, 10.123], [6.756, 10.362, 6.466], [8.835, 9.25, 5.198], [2.177, 7.093, 11.064], [2.217, 9.878, 18.799], [10.26, 2.956, 8.839], [2.582, 0.539, 6.631], [6.294, 7.138, 6.689], [3.245, 8.683, 12.978], [7.734, 7.048, 6.008], [3.178, 4.771, 10.347], [8.554, 4.312, 10.177], [8.268, 4.9, 11.683], [7.578, 6.384, 11.509], [1.656, 4.969, 12.53], [1.101, 0.868, 10.534], [10.331, 5.324, 7.62], [3.022, 9.55, 10.488], [0.722, 5.146, 10.046], [8.723, 2.894, 9.397], [7.385, 3.784, 12.39], [3.7, 4.014, 5.941], [6.164, 8.849, 9.086], [0.271, 2.753, 17.943], [1.837, 7.422, 22.295], [5.335, 0.739, 23.823], [0.087, 1.052, 21.997], [5.334, 3.546, 23.761], [1.996, 4.814, 19.962], [8.838, 2.172, 22.29], [7.024, 3.665, 19.702], [8.649, 6.014, 16.105], [1.835, 0.739, 23.818], [3.548, 3.496, 19.594], [6.631, 8.067, 17.897], [5.338, 8.799, 23.769], [5.338, 7.423, 22.3], [1.87, 1.654, 16.06], [7.584, 0.072, 18.567], [3.588, 10.087, 23.394], [1.728, 7.633, 20.026], [0.088, 10.089, 23.393], [5.018, 8.029, 15.029], [3.586, 1.053, 22.003], [8.837, 5.986, 23.82], [5.332, 5.985, 23.823], [7.091, 8.831, 21.818], [1.692, 1.277, 18.151], [0.086, 6.305, 22.001], [5.612, 1.16, 18.249], [5.476, 7.616, 20.215], [1.835, 5.985, 23.816], [3.586, 6.306, 22.0], [1.833, 3.546, 23.756], [7.086, 6.307, 22.008], [3.769, 7.209, 18.312], [3.58, 3.575, 21.806], [0.084, 4.835, 23.385], [8.856, 8.138, 20.15], [0.086, 8.826, 21.815], [5.043, 4.778, 19.633], [0.199, 3.748, 19.69], [3.583, 4.836, 23.387], [5.335, 2.171, 22.294], [7.486, 5.47, 19.131], [0.928, 9.348, 15.232], [7.088, 10.089, 23.399], [5.343, 2.311, 20.189], [1.835, 2.171, 22.287], [7.04, 8.966, 19.686], [1.84, 8.797, 23.764], [8.835, 3.547, 23.759], [0.082, 3.577, 21.802], [1.982, 6.068, 18.277], [6.349, 8.993, 16.119], [0.162, 8.949, 19.568], [10.495, 5.258, 18.344], [7.085, 3.58, 21.808], [7.087, 1.056, 22.009], [8.838, 8.798, 23.772], [3.472, 5.884, 14.806], [5.162, 10.03, 19.464], [7.085, 4.836, 23.392], [5.756, 6.269, 18.541], [3.622, 8.708, 19.646], [9.767, 8.874, 17.758], [8.841, 0.74, 23.82], [0.484, 0.687, 14.992], [1.777, 2.273, 20.052], [8.091, 8.934, 15.371], [5.62, 0.272, 16.478], [2.913, 4.447, 17.516], [3.595, 8.829, 21.813], [6.786, 2.697, 18.01], [8.838, 7.425, 22.3], [9.528, 0.94, 16.277], [9.166, 0.102, 17.762], [5.081, 6.679, 12.466], [4.755, 10.144, 12.211], [9.286, 10.096, 11.192], [2.8, 3.976, 15.349], [6.466, 5.447, 14.391], [2.41, 7.759, 14.907], [4.154, 3.463, 13.68], [8.864, 2.874, 20.135], [6.486, 3.166, 14.02], [1.345, 7.048, 16.693], [5.025, 6.457, 14.172], [7.83, 3.693, 15.666], [9.798, 4.112, 16.576], [9.85, 7.833, 15.858], [10.394, 0.393, 19.052], [3.659, 1.905, 18.227], [6.699, 10.406, 11.657], [0.632, 4.295, 14.845]]}, "structure_after_r2SCAN": {"cell_angstrom": [10.5, 10.5, 29.0], "elements": "O O O O O Si O Si O O O O Si O Si O Si O Si O O O O Si O Si Si Si O Si O O O Si O Si Si O Si Si O O Si O O Si O Si O O O O O O O Si Si O O O O Si O O O O O O Si O O Si O Hf O O O O Hf Hf O O Hf O O Hf O O Hf O Hf O O O O O Hf O Hf O O O O O O O Hf O O O Hf Hf Hf O O Hf O Hf Hf O O O Hf Hf Hf O O O O O O Hf Hf Hf O O Hf O O O O O O Hf O Al O Lu O Lu O Lu O O Lu O Al O Lu Lu O O O O", "tags": "00010111010101100110000000010110111000000010110111001100010111111011110112222121121122112121222212112222122121122112121222111122211211121111121211111111111111111111", "positions_angstrom": [[1.98, 3.914, 7.937], [7.871, 2.614, 8.055], [5.545, 5.747, 6.559], [5.683, 8.181, 10.469], [4.013, 0.08, 5.979], [0.253, 0.343, 11.644], [4.602, 3.194, 11.053], [0.536, 5.666, 13.394], [9.98, 6.447, 5.177], [6.199, 6.219, 16.519], [4.756, 4.007, 8.326], [3.373, 1.272, 12.554], [0.583, 4.335, 8.666], [7.385, 9.897, 9.332], [2.341, 8.748, 11.572], [0.914, 9.46, 8.916], [7.845, 2.907, 6.44], [9.706, 5.369, 12.55], [2.016, 10.527, 9.481], [8.814, 4.104, 5.919], [8.344, 1.584, 5.604], [6.611, 7.559, 8.236], [1.002, 4.284, 5.523], [5.262, 9.753, 6.595], [1.362, 9.98, 6.403], [8.335, 0.04, 6.127], [10.143, 5.045, 6.017], [7.429, 5.799, 15.564], [5.351, 8.254, 5.971], [6.069, 6.69, 11.074], [0.118, 1.376, 12.886], [2.798, 0.661, 8.23], [0.652, 7.183, 13.966], [7.911, 0.187, 10.672], [1.04, 9.504, 12.133], [9.176, 7.733, 5.815], [5.084, 4.227, 6.757], [10.095, 8.07, 7.112], [2.203, 3.553, 6.349], [0.196, 9.522, 7.468], [6.27, 3.27, 6.189], [4.989, 9.603, 8.182], [4.368, 2.513, 12.551], [9.394, 0.018, 7.382], [8.21, 1.768, 10.386], [4.64, 4.377, 9.907], [2.123, 1.965, 6.044], [2.002, 5.739, 10.9], [5.73, 1.766, 13.112], [5.852, 5.419, 10.097], [6.756, 10.362, 6.466], [8.835, 9.25, 5.198], [1.941, 7.339, 10.929], [2.433, 10.472, 18.549], [10.26, 2.956, 8.839], [2.582, 0.539, 6.631], [6.294, 7.138, 6.689], [3.336, 8.682, 12.835], [7.734, 7.048, 6.008], [3.32, 5.244, 10.181], [8.624, 4.375, 10.143], [8.381, 5.054, 11.612], [7.653, 6.515, 11.446], [1.82, 5.269, 12.46], [1.156, 1.012, 10.445], [10.331, 5.324, 7.62], [3.056, 9.69, 10.437], [0.792, 5.129, 10.046], [8.719, 2.924, 9.395], [7.551, 3.952, 12.4], [3.7, 4.014, 5.941], [6.168, 8.868, 9.076], [0.516, 3.343, 17.731], [2.048, 8.085, 22.07], [5.545, 1.402, 23.597], [0.297, 1.716, 21.771], [5.544, 4.21, 23.535], [2.193, 5.43, 19.802], [9.048, 2.835, 22.065], [7.218, 4.282, 19.475], [8.817, 6.591, 15.838], [2.045, 1.403, 23.592], [3.76, 4.119, 19.357], [6.832, 8.703, 17.669], [5.549, 9.463, 23.544], [5.549, 8.086, 22.074], [2.131, 2.211, 15.852], [7.81, 0.718, 18.364], [3.798, 10.751, 23.169], [1.945, 8.249, 19.816], [0.299, 10.753, 23.167], [5.397, 8.639, 14.462], [3.797, 1.717, 21.777], [9.048, 6.65, 23.595], [5.543, 6.649, 23.597], [7.302, 9.494, 21.592], [1.915, 1.87, 17.919], [0.297, 6.969, 21.775], [5.808, 1.754, 18.023], [5.692, 8.251, 19.986], [2.046, 6.649, 23.59], [3.797, 6.97, 21.775], [2.044, 4.21, 23.53], [7.297, 6.97, 21.782], [3.967, 7.837, 18.082], [3.791, 4.239, 21.58], [0.295, 5.499, 23.16], [9.064, 8.757, 19.94], [0.297, 9.49, 21.589], [5.264, 5.403, 19.435], [0.421, 4.332, 19.48], [3.793, 5.499, 23.161], [5.546, 2.835, 22.068], [7.692, 6.071, 18.864], [1.139, 9.859, 15.061], [7.299, 10.752, 23.173], [5.548, 2.93, 19.965], [2.046, 2.834, 22.061], [7.262, 9.607, 19.449], [2.051, 9.461, 23.539], [9.046, 4.211, 23.534], [0.292, 4.24, 21.576], [2.187, 6.662, 18.128], [6.556, 9.541, 15.85], [0.37, 9.562, 19.331], [10.686, 5.833, 18.175], [7.295, 4.244, 21.582], [7.298, 1.72, 21.784], [9.049, 9.462, 23.547], [3.693, 6.362, 14.798], [5.372, 10.653, 19.25], [7.296, 5.5, 23.166], [5.959, 6.893, 18.333], [3.835, 9.331, 19.42], [9.934, 9.475, 17.554], [9.052, 1.404, 23.594], [0.761, 1.201, 14.744], [2.019, 2.878, 19.833], [8.316, 9.637, 15.214], [5.828, 0.814, 16.255], [3.144, 5.034, 17.424], [3.806, 9.493, 21.587], [6.948, 3.314, 17.787], [9.049, 8.089, 22.075], [9.856, 1.526, 16.074], [9.387, 0.71, 17.542], [5.034, 6.6, 12.277], [4.976, 10.203, 12.587], [9.379, 10.192, 11.123], [2.95, 4.4, 15.291], [6.621, 5.871, 14.17], [2.444, 8.097, 14.738], [4.269, 3.673, 13.752], [9.065, 3.493, 19.91], [6.578, 3.488, 14.035], [1.414, 7.597, 16.588], [5.163, 6.874, 13.957], [7.978, 4.25, 15.58], [9.934, 4.666, 16.427], [9.992, 8.41, 15.66], [10.613, 0.987, 18.847], [3.882, 2.507, 17.989], [6.828, 10.344, 11.774], [0.78, 4.692, 14.743]]}, "run_times": ["melt and quench of 2 cells with the learned potential PET-MAD, 64 runs (164 atoms): 2,341 to 5,345 s each on 4 vCPUs (AMD EPYC, Intel Xeon).", "r²SCAN relaxation, 128 runs (164 atoms): 129 to 1,800 s each on 16 vCPUs (AMD EPYC, Intel Xeon).", "HSE06 single point, 4 runs (164 atoms): 453 to 1,175 s each on 16 vCPUs (AMD EPYC, Intel Xeon)."]}